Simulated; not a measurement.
{"film": "amorphous InGaZnO₄ of low density (5.53 g/cm³)", "defect": "one added H", "method": "Plane-wave PAW DFT in VASP 6.6.1, with the potentials In_d, Ga_d_GW, Zn, O and H, at 450 eV, in a periodic amorphous cell of about 72 metal atoms, made self-consistent at the one k-point (¼, ¼, ¼). Each run begins with a rough one in PBEsol, which in a charged cell gives a BRMIX warning, as it starts from neutral atoms. Every run is a single point at a structure that r²SCAN relaxed in our DFT code, in a cell that a learned potential had quenched. A defect's structure is a minimum from a search about one site. It needn't be the lowest there, nor its charge the stable one. The cell has one defect for about 100 O, and a uniform background cancels any charge. Its O are matched to the perfect film's by the least movement, which also names any vacant site, and a distance from the defect is from the nearest of that site and its H. r²SCAN and LAK are meta-GGAs, and HSE06 is a screened hybrid. A shift is a core electron's binding energy, as XPS sees it, less its element's mean in the perfect cell. An initial-state shift has no hole, and is that of the depth of r²SCAN's 1s level, for the metals too. A shift with the hole comes from the cost in total energy of taking an electron from one atom's O 1s, In 3d, Ga 2p or Zn 2p shell and out of the cell, while the valence electrons relax, without spin, and the atoms and the other core electrons are held. That cost less the 1s level's depth is set against its mean over eight O, or two atoms of that metal, drawn at random from the perfect cell, and the difference is added to the initial-state shift. A defect's cell is aligned with the perfect one on the levels of the half of the atoms that lie furthest from the defect. The atoms described are any hydroxyl's O, the nearest metal to any H on metal and, where electrons are trapped, the nearby metal or pair of metals whose spheres gain most s electrons in r²SCAN. Beside an H, those must also match the metals that hold the electrons in our DFT code. If that leaves no O or no metal, the most changed one is added, which is that within 4 Å whose 1s level the defect moves most, up or down. In, Ga and Zn count as bonded to O within 2.65, 2.35 and 2.5 Å, and to H within 2.45, 2.2 and 2.25, and H to O within 1.3.", "film's_making": "The film is modelled by 8 cubic, periodic and stoichiometric cells of 168 atoms, with no surface and no hydrogen of their own. A learned potential cooled each from a melt, at 10 K/ps from 1,900 to 700 K, in a swollen box that it then released, which left it less dense, with wider voids. r²SCAN relaxed the cells to zero pressure, though a cube keeps a shear stress of about 1 GPa, and aged them: it put a vacancy (neutral, and +2) or a proton at each O, or a hydride beside each metal atom, relaxed, undid that and relaxed again, and kept any form that was over 0.04 eV lower with no O–O or metal–metal bond. A wider search can still find lower ones. A sputtered or ALD film isn't made so, and its structure may differ.", "known_errors": "An initial-state shift can have the wrong sign beside a defect: in our first 450 or so defects, r²SCAN's hole added 0.4 to 1.0 eV at a hydroxyl, and took 0.3 to 1.0 eV from a metal with trapped electrons, 0.2 ± 0.1 from a hydride's metal and 0.1 ± 0.2 from an O beside a vacancy. Beside a charged defect that was alone, with no free carriers, the shifts would be roughly 0.2 eV higher for each positive charge and lower for each negative one, which can be 100% of them, and that isn't added. The few drawn atoms leave the zero of the shifts with a hole unsure by about 0.04 eV, or 8% of a shift of 0.5 eV. In five defects' cells, a cutoff of 600 eV or four k-points moved r²SCAN's shifts by at most 0.01 eV, or 2% of their mean size. Between gases, such shifts were within about 5% of those of PySCF with all electrons, though each metal had only two or three gases. No larger cell was tried, and no second code has repeated a film.", "lab_check": "Against hydroxyls' measured O 1s shifts in eight crystalline hydroxides and oxyhydroxides, r²SCAN's were 14% (0.16 eV) off on average, mostly too small, which passes our bar of 25%. LAK's and HSE06's were 12% off. In amorphous InGaZnO₄, ZnGa₂O₄ and ZnAl₂O₄, seven separations of O 1s from a metal's line, less the same in that metal's own oxide, were 92% (0.23 eV) off in r²SCAN, which misses that bar, though the sources themselves scatter by 0.1 to 0.3 eV. The shifts of metal–metal bonds in GaSe and InSe had the right sign and were 33% too small, but are too few for a test. No shift at a vacancy or a hydride was checked.", "series": "XPS shifts: added H atoms in amorphous InGaZnO₄ of low density (5.53 g/cm³)", "cell": {"name": "cell 6, site 106", "atoms_with_no_defect": "In24 Ga24 Zn24 O96", "side_Å": 13.27, "film's_density_g/cm³": 5.53}, "charge": "−1", "hydrogen_is": "a hydroxyl", "atoms_within_4_Å_of_the_defect_or_described_below,_by_their_numbers_in_this_cell,_xyz_in_Å": "H 168: 0.00 0.00 0.00; O 135: 0.14 -0.74 -0.61; O 138: 0.89 1.97 -0.60; O 128: -2.23 0.99 -0.10; In 1: 1.27 0.56 -2.08; In 9: -0.59 -2.56 0.59; Zn 68: -0.99 2.35 -0.89; In 21: -1.98 -0.33 -1.81; In 2: 0.47 -0.01 2.89; In 3: 1.69 2.12 1.31; O 83: -0.85 1.27 -2.65; O 106: -0.97 -1.56 2.51; O 122: -2.20 -2.07 -0.72; O 115: 3.05 -0.59 -1.76; O 98: 1.38 -3.42 0.39; O 96: 3.56 0.95 0.86; O 144: 1.94 -1.81 2.86; Ga 37: -3.84 0.87 0.67", "about_this_form": ["Its H is bonded as at charge +1, and metals nearby trap the two further electrons. Except in Ga-rich films with no In, such forms nearly always lie over their site's form at +1 in HSE06, even with the Fermi level at the conduction edge.", "The film doesn't go back once this defect is undone, so its changes include a lasting rearrangement."], "atoms": [{"line": "O 1s of atom 135", "is": "a hydroxyl's O", "neighbours_(and_how_many_O_each_metal_has)": "In at 2.26 Å (6 O), In at 2.30 Å (6 O), In at 2.46 Å (6 O); H at 0.970 Å", "from_the_defect_Å": 0.97, "in_the_perfect_film": "Ga at 1.88 Å (4 O), In at 2.07 Å (5 O), In at 2.09 Å (5 O)", "moved_from_there_Å": 3.57, "initial-state_shift_in_r²SCAN_eV": 0.29, "of_which_the_change_from_the_perfect_film_eV": 0.2, "shift_with_the_hole_eV": {"r²SCAN": 0.7, "LAK": 0.85, "HSE06": 0.69}}, {"line": "In 3d of atom 2", "is": "a metal with a share of the trapped electrons", "neighbours": "O at 2.15, 2.22, 2.32 and 2.33 Å; nearest metal In at 2.92 Å", "from_the_defect_Å": 2.92, "in_the_perfect_film": "O at 2.06, 2.07, 2.15, 2.16 and 2.29 Å; nearest metal Ga at 2.95 Å", "moved_from_there_Å": 0.46, "s_electrons_gained_in_r²SCAN": 0.12, "initial-state_shift_in_r²SCAN_eV": 0.32, "of_which_the_change_from_the_perfect_film_eV": -0.03, "shift_with_the_hole_eV": {"r²SCAN": -0.2, "LAK": -0.19, "HSE06": -0.24}}, {"line": "In 3d of atom 3", "is": "a metal with a share of the trapped electrons", "neighbours": "O at 2.07, 2.17, 2.25 and 2.40 Å; nearest metal In at 2.92 Å", "from_the_defect_Å": 3.01, "in_the_perfect_film": "O at 2.06, 2.09, 2.10, 2.15 and 2.24 Å; nearest metal Ga at 3.00 Å", "moved_from_there_Å": 0.52, "s_electrons_gained_in_r²SCAN": 0.1, "initial-state_shift_in_r²SCAN_eV": 0.33, "of_which_the_change_from_the_perfect_film_eV": 0.19, "shift_with_the_hole_eV": {"r²SCAN": -0.13, "LAK": -0.17, "HSE06": -0.16}}], "other_atoms_within_4_Å": {"columns": "the atom (and its neighbours), its distance from the defect in Å, its initial-state shift in r²SCAN, and the change in that from the perfect film, in eV", "rows": ["O 138 (In2Zn) 2.24 -0.67 -0.50", "O 128 (InGaZn) 2.44 -0.26 -0.08", "In 1 (6 O, was 5 O) 2.50 -0.37 -0.33", "In 9 (6 O) 2.69 -0.10 -0.05", "Zn 68 (4 O) 2.70 0.13 -0.14", "In 21 (6 O, was 5 O) 2.70 -0.49 -0.15", "O 83 (In2Zn2) 3.06 -0.07 -0.36", "O 106 (In2Ga) 3.11 -0.11 -0.43", "O 122 (In2Zn2) 3.11 -0.64 -0.46", "O 115 (InGa2) 3.58 -0.14 -0.31", "O 98 (In2Ga) 3.71 -0.46 -0.18", "O 96 (InGa2) 3.78 0.14 -0.34", "O 144 (In2Ga) 3.90 -0.48 -0.45", "Ga 37 (4 O) 3.99 0.28 0.01"]}, "initial-state_shifts_in_r²SCAN_of_the_cell's_95_O_other_than_a_hydroxyl's": {"mean_change_from_the_perfect_film_of_the_9_within_4_Å_eV": -0.35, "greatest_eV": {"here": 0.75, "at_the_same_sites_in_the_perfect_film": 0.86}, "number_over_+0.8_eV": {"here": 0, "at_the_same_sites_in_the_perfect_film": 1}}, "rough_addition_to_the_shifts_beside_the_defect_if_it_were_alone,_with_no_background_or_free_carriers,_as_a_point_charge_in_the_film's_calculated_static_permittivity_eV": -0.23, "mean_seconds_for_one_hole_on_16_vCPUs,_with_the_last_two_starting_from_r²SCAN's_orbitals": {"the start in PBEsol": 280, "r²SCAN": 429, "LAK": 521, "HSE06": 2807}, "run_times": ["r²SCAN ground state, with core levels and field gradients, in VASP, 2 runs (168 to 169 atoms): 847 to 907 s each on 16 vCPUs (AMD EPYC, Intel Xeon).", "single points with a core hole in r²SCAN, then LAK, then HSE06, in VASP, 3 runs (169 atoms): 3,700 to 4,551 s each on 16 vCPUs (AMD EPYC, Intel Xeon).", "LAK ground state, with core levels and field gradients, in VASP (169 atoms): 792 s on 16 vCPUs (Intel Xeon).", "HSE06 ground state, with core levels and field gradients, in VASP (169 atoms): 4,822 s on 16 vCPUs (AMD EPYC)."]}